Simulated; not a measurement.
{"formula": "AgMgInF6", "space_group": "P4_2nm", "property": "electric field gradients and quadrupole couplings", "method": {"name": "r²SCAN", "program": "dft", "known_error": "In our tests on 74 crystals, 83 quadrupole couplings of various elements lay typically 10% from the measured ones, and within 25% four times in five, though small ones can be far off."}, "notes": ["The gradients are for atoms at rest. Vzz is the tensor's principal value of largest size. A coupling is the size of eQVzz/h, for the isotope's tabulated quadrupole moment Q (Stone, IAEA, INDC(NDS)-0833, 2021). A site's number counts its element's sites in the structure's order.", "Spin–orbit coupling is left out, which can move the gradients at and beside In. In our tests it moved some heavy elements' by next to nothing, and Bi's in Bi₂Se₃ by over half.", "The remaining notes are on the crystal's structure and ground state.", "r²SCAN puts Cu's and Ag's filled d levels too high, so such a compound's gap is typically 1 to 2 eV too narrow, and can close."], "caution": "Some of these results are doubtful; see the notes after them.", "values": {"sites": {"Ag": {"Vzz_1e21_V_per_m2": -4.22, "asymmetry": 0.45}, "Mg": {"Vzz_1e21_V_per_m2": 0.28, "asymmetry": 0.91, "isotope": "25Mg", "quadrupole_coupling_size_MHz": 1.35, "highest_NQR_line_MHz": 0.363}, "In": {"Vzz_1e21_V_per_m2": 2.22, "asymmetry": 0.24, "Vzz_axis": "at right angles to c", "isotope": "115In", "quadrupole_coupling_size_MHz": 41.4, "highest_NQR_line_MHz": 6.87}, "F1": {"Vzz_1e21_V_per_m2": 6.39, "asymmetry": 0.9}, "F2": {"Vzz_1e21_V_per_m2": 9.03, "asymmetry": 0.59}, "F3": {"Vzz_1e21_V_per_m2": 8.74, "asymmetry": 0.68}}}, "structure": {"cell": {"a": 5.036, "c": 9.84}, "sites": [["Ag", "2a", 0, 0, 0], ["Mg", "2a", 0, 0, 0.3309], ["In", "2a", 0, 0, 0.6697], ["F", "4c", 0.1721, 0.1721, 0.4954], ["F", "4c", 0.2102, 0.2102, 0.1954], ["F", "4c", 0.2222, 0.2222, 0.8083]], "relaxed_in": "r²SCAN", "starting_structure": "a calculated one from the Alexandria database"}, "ground_state": {"method": "r²SCAN", "program": "dft", "energy_above_hull_meV_per_atom": 39, "magnetic_order": "none"}, "notes_on_the_results": {"notes": ["By Löwdin's projections, In's p orbital along the axis of Vzz holds 0.31 electrons, and the two across it 0.33 each on average. These counts move charge from anions to cations, so they compare only between sites with like neighbours, and to about 0.03 electron. In our tests an imbalance of under 0.2 electron followed the gradient poorly.", "Where the asymmetry is near 1, Vzz's sign and axis say little."]}, "run_times": {"this_property": ["r²SCAN single point with electric field gradients (18 atoms, 144 k-points): 18 s on 4 vCPUs (AMD EPYC).", "r²SCAN single point (18 atoms, 144 k-points): 25 s on 4 vCPUs (AMD EPYC).", "Together these used 2.9 vCPU-minutes."]}}